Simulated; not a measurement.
{"step": "SiBrN(CH3)2* → SiN(CH3)2* + Br*", "face": "tetragonal WSi₂(112)", "about": "Part of a network of reactions for the thermal atomic layer deposition of WSi2 on itself. The slab was cut from the crystal at rev-vdW-DF2's lattice (a = 3.226, c = 7.858 Å), and is 8.4 Å thick, with its lowest 57% of atoms held and Si outermost. In rev-vdW-DF2 it had the lowest surface energy of 19 endings of 9 low-index faces that aren't polar, each in its smallest cell, at chemical potentials midway between those of the film's equilibria with its two neighbouring solids. In rev-vdW-DF2's tests of this slab with Cl, CO and an adatom, a finer k-mesh than the energies' moved an energy of adsorption by up to 0.005 eV (0.3%), a wider cell (where the site was the same) by 0.04 eV (2.4%), and more held layers by 0.09 eV (5.5%), where the percentages are of those energies' mean size. Its outer atoms shift off their symmetric places, in patterns that lie within 0.02 eV a cell of one another. The film is taken to be this form of the crystal, though it may grow in another, or be amorphous.", "method": "Plane-wave PAW DFT in our DFT code. rev-vdW-DF2 made the structures and vibrations, from starts that learned potentials proposed, and r²SCAN+rVV10, optB88-vdW and RPBE are single points on those structures. optB88-vdW is close kin to rev-vdW-DF2, so their agreement shows little, and RPBE has no dispersion, so it binds large fragments too weakly. A star marks what is adsorbed. Each fragment is alone in its cell on a clean face, where a film that grows is crowded and rough. Energies are electronic, with no zero-point energy unless they say so. The slab is W24Si60, with its lowest 48 atoms held, in a cell of 1.24 nm² by 25 Å, with a dipole correction. Its k-mesh is 2×2 shifted for structures and 3×3 for energies, which are extrapolated from a Gaussian smearing of 0.2 eV. Each energy had a search for lower electronic states. rev-vdW-DF2's also tested for a magnet, and the other methods have spin only where it found one. Wavenumbers are with the slab held still, so by the reduced mass the stretch of a bond to one of its atoms is too low, by up to about half where that atom is much the lighter. Reactants and products are each at their lowest found, and apart, from runs that aren't among those timed here. Atoms count as bonded within 1.22 times the sum of their covalent radii plus 0.1 Å, and hollows of different stacking aren't told apart.", "search": "The learned potential PET-MAD began 18 scans and 40 guesses with the bonds half made, and refined the lowest, which it also tried at 24 other places. Another learned potential climbed from 32 copies of the lowest tops. DFT tried 2 of the lowest paths, and a lower one may exist. Moves between sites and conformers are taken to be faster than the step. One calculator jumped between all these structures, which is the likely cause of any warning on its trajectory's energy.", "known_errors": ["Against 15 barriers of small molecules on Ru, Rh, Ir and NiAl, derived from measurements (three are those of functionals that match molecular beams, one of them RPBE), the mean absolute error was 0.41 eV (46% of the mean size) in rev-vdW-DF2, 0.50 (55%) in r²SCAN+rVV10, 0.35 (39%) in optB88-vdW and 0.16 (18%) in RPBE. On average rev-vdW-DF2 put the 7 from the gas 0.56 eV (77%) too low, the 5 splittings on the surface 0.29 eV (31%) too low and the 3 recombinations 0.28 eV (22%) too high. In rev-vdW-DF2, 29 differences between them of over 0.2 eV (0.87 on average) were 58% off, and 86% had the right sign. So rev-vdW-DF2 missed our pass mark (0.2 eV and 25%, with differences under 50% off and 85% right in sign). RPBE met it. Trends between faces are barely tested. No measured case had a halogen, a precursor or a large ligand, or was on Mo or a silicide.", "A random 162 steps were searched again on PET-MAD alone, about three times as hard and from another seed. In rev-vdW-DF2 its top was over 0.1 eV lower (about 14% of a typical barrier) in 24, and that much higher in 11. Only 10 of the lower ones were converged saddles that lead to the products, and those were at most 0.5 eV lower.", "As a test of the program alone, VASP made r²SCAN+rVV10 single points on the same structures for 1099 steps of smaller fragments without spin. Its barriers differed from our DFT code's by a mean 0.004 eV (0.6% of their mean size), and by at most 0.03."], "outcome": "The top is a saddle that was converged on DFT's forces, with a negative curvature along its mode. DFT relaxations from its two sides gave the structures before and after it. Those could stop at 0.05 eV/Å, so either may be a shelf and no true minimum.", "top_above_the_reactants_eV": {"rev-vdW-DF2": 0.26, "r²SCAN+rVV10": 0.33, "optB88-vdW": 0.28, "RPBE": 0.23, "range": "0.10 eV, 36% of their mean size (0.07 eV without RPBE)"}, "reaction_energy_eV": {"rev-vdW-DF2": -0.16, "r²SCAN+rVV10": -0.1, "optB88-vdW": -0.15, "RPBE": -0.27, "range": "0.17 eV, 100% of their mean size (0.06 eV without RPBE)", "signs": "agree"}, "rates": {"about": "By transition-state theory, at kT/h over the highest in free energy of the top and the two sides, with no tunnelling, diffusion or count of equivalent paths. Where two fragments meet, a constant is per site, and is to be multiplied by both coverages. The adsorbate's atoms vibrate harmonically on a rigid slab, with imaginary modes and those under 50 cm⁻¹ raised to that, which understates the entropy of what is loosely bound.", "°C": [200, 300, 400], "forward": {"rev-vdW-DF2_zero_point_change_to_the_top_eV": -0.02, "rev-vdW-DF2_prefactor_over_the_top_at_300_°C_per_s": "2.6e+12", "log10_rate_constant_per_s": {"rev-vdW-DF2": [9.9, 10.3, 10.7], "r²SCAN+rVV10": [9.0, 9.6, 10.1], "optB88-vdW": [9.6, 10.1, 10.5], "RPBE": [10.1, 10.5, 10.8], "range": [1.1, 0.9, 0.7], "range_without_RPBE": [0.9, 0.7, 0.6]}}, "backward": {"rev-vdW-DF2_zero_point_change_to_the_top_eV": 0.02, "rev-vdW-DF2_prefactor_over_the_top_at_300_°C_per_s": "8.0e+11", "log10_rate_constant_per_s": {"rev-vdW-DF2": [7.4, 8.1, 8.7], "r²SCAN+rVV10": [7.2, 8.0, 8.5], "optB88-vdW": [7.2, 8.0, 8.5], "RPBE": [6.4, 7.3, 8.0], "range": [1.0, 0.8, 0.7], "range_without_RPBE": [0.2, 0.1, 0.2]}}}, "in_rev-vdW-DF2": {"apart": {"SiBrN(CH3)2*": "N to 1 Si; Si to 2 Si and 1 W", "Br*": "Br to 1 Si", "SiN(CH3)2*": "N to 1 Si; Si to 3 Si and 1 W"}, "along_the_path": {"before": {"eV_against_the_top_on_the_structures_mesh": -0.25, "parting_Si10–Br11_Å": 2.27, "bonded": "N to 1 Si; Si to 2 Si and 1 W"}, "top": {"eV_against_the_top_on_the_structures_mesh": 0.0, "parting_Si10–Br11_Å": 2.48, "bonded": "N to 1 Si; Si to 2 Si and 1 W; Br to 1 Si"}, "after": {"eV_against_the_top_on_the_structures_mesh": -0.5, "parting_Si10–Br11_Å": 3.37, "bonded": "N to 1 Si; Si to 2 Si and 1 W; Br to 1 Si"}}, "at_the_top": {"bonds_to_the_slab_Å": {"N5–Si(s)": [1.95], "Si10–Si(s)": [2.31, 2.66], "Si10–W(s)": [2.47], "Br11–Si(s)": [2.83]}, "own_bonds_Å": {"C1–N5": 1.49, "N5–C6": 1.49, "N5–Si10": 1.92, "Si10–Br11": 2.48}, "bader_charge_e": -0.55, "bader_charges_e": {"C1": 0.28, "N5": -1.5, "C6": 0.29, "Si10": 0.74, "Br11": -0.54}, "work_function_eV": {"clean": 4.63, "with_it": 3.97}, "d_band_centre_of_the_bonded_atoms_when_clean_eV": -0.31, "largest_move_of_a_slab_atom_Å": 0.55, "wavenumbers_cm-1": "52i 44 84 113 128 176 208 218 247 277 304 343 388 437 508 876 1003 1074 1101 1141 1202 1384 1410 1419 1426 1439 1443 2928 2932 3002 3004 3017 3028", "structure_Å": "C1 0.00 0.00 2.57; H2 0.78 -0.43 1.93; H3 0.27 1.04 2.81; H4 -0.08 -0.59 3.50; N5 -1.30 -0.02 1.85; C6 -2.35 0.63 2.68; H7 -2.12 1.69 2.80; H8 -3.33 0.53 2.19; H9 -2.40 0.14 3.66; Si10 -1.79 -1.70 1.07; Br11 -3.45 -2.74 2.58; Si(s) -1.21 0.68 0.03; W(s) -2.66 -1.22 -1.19; Si(s) -0.05 -2.18 -0.37; Si(s) -4.39 -2.64 -0.08"}}, "run_times": ["a search for a fragment's poses with the learned potential PET-MAD (95 atoms): 830 s on 16 vCPUs (Intel Xeon).", "a search for a step's saddles with the learned potential PET-MAD (95 atoms): 892 s on 16 vCPUs (AMD EPYC).", "rev-vdW-DF2 search for a saddle and its ends in our DFT code, with the learned potential PET-MAD choosing the steps (95 atoms): 479 s on 16 vCPUs (AMD EPYC).", "rev-vdW-DF2 relaxation of a slab in our DFT code (84 atoms): 26 s on 16 vCPUs (AMD EPYC).", "rev-vdW-DF2 single point on a slab in our DFT code, with a search for lower electronic states, 3 runs (84 to 95 atoms): 16 to 395 s each on 16 vCPUs (AMD EPYC, Intel Xeon).", "r²SCAN+rVV10 single point on a slab in our DFT code, with a search for lower electronic states, 2 runs (84 to 95 atoms): 82 to 161 s each on 16 vCPUs (AMD EPYC).", "optB88-vdW single point on a slab in our DFT code, with a search for lower electronic states, 2 runs (84 to 95 atoms): 29 to 38 s each on 16 vCPUs (AMD EPYC).", "RPBE single point on a slab in our DFT code, with a search for lower electronic states, 2 runs (84 to 95 atoms): 19 to 41 s each on 16 vCPUs (AMD EPYC).", "searches for saddles and their ends with a learned potential, and not DFT (95 atoms): 18 s on one shared H100.", "rev-vdW-DF2 force constants of an adsorbate by finite differences in our DFT code, 2 runs (95 atoms): 613 to 1,022 s each on 16 vCPUs (AMD EPYC, Intel Xeon)."]}